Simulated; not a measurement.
{"formula": "Sr2YAlTe5", "space_group": "Cmc2_1", "property": "point defect", "of": {"defect": "Zr on Y's site"}, "method": {"name": "DD-RSH-CAM supercell at one k-point, with the atoms held where r²SCAN+rVV10 left them after a search in PBEsol, and corrected for its size", "program": "VASP 6.6.1, with our DFT code for the band gap and the permittivities, and pydefect 0.10.1 for the correction", "known_error": "Seventeen donors' levels were 0.19 eV from measured ones on average, but the six deeper than 0.1 eV were 0.4 off and the worst 1.7."}, "notes": ["Charges from +1 to −1 were calculated, in a supercell of 54 atoms whose images lie 11.9 Å apart. There, at one mean-value k-point, away from Γ, VASP relaxed ten defect structures with PBEsol, and then, with r²SCAN+rVV10, the best at each charge that the defect held. A relaxation stops, often at its first step in the second functional, once it is predicted to gain under 4 meV more in the first or 8 meV in the second, and that gain is counted. One that runs out of steps may have up to 50 meV left. The size correction (after Kumagai and Oba) uses a static permittivity of 13.4 to 14.5 by axis.", "Where Zr has a partly filled d or f shell, its levels are less sure, since its structures and spins come from semilocal functionals, and a hybrid too can misplace such a shell.", "Only the nearest neighbours are listed, so longer bonds may be left out.", "The remaining notes are on the crystal's structure and ground state.", "The gap in r²SCAN+rVV10 is typically 20 to 30% too narrow, by our tests.", "With spin–orbit coupling a gap in r²SCAN+rVV10 is usually too narrow, so it needn't be nearer the real one than the gap without."], "structure": {"cell": {"a": 4.361, "b": 19.802, "c": 13.788}, "sites": [["Sr", "4a", 0, 0.1196, 0], ["Sr", "4a", 0, 0.1237, 0.3566], ["Y", "4a", 0, 0.2044, 0.6563], ["Al", "4a", 0, 0.4393, 0.255], ["Te", "4a", 0, 0.0429, 0.6451], ["Te", "4a", 0, 0.2945, 0.0046], ["Te", "4a", 0, 0.3124, 0.3172], ["Te", "4a", 0, 0.3554, 0.6767], ["Te", "4a", 0, 0.5014, 0.4177]], "relaxed_in": "r²SCAN+rVV10", "starting_structure": "a calculated one from the Alexandria database"}, "values": {"host_band_gap_eV": 2.0, "stable_charges": [1, 0], "further_charges_may_be_stable": true, "transition_levels": [{"charges": "+1/0", "above_valence_band_eV": 1.34, "below_conduction_band_eV": 0.66}]}, "ground_state": {"method": "r²SCAN+rVV10", "program": "our DFT code", "energy_above_hull_meV_per_atom": 9, "magnetic_order": "none"}, "notes_on_the_results": {"notes": ["VASP then ran DD-RSH-CAM on four of the defect's structures and on the perfect cell, with the atoms held. Those are the states that were stable in r²SCAN or might become so, with any other spin that lay lowest in PBEsol but that neither of the two could hold, and the hybrid hasn't tested any other charge. The valence-band top is the perfect cell's highest level, moved by r²SCAN's step from its k-point to the true top, and the gap of 2.0 eV is DD-RSH-CAM's by our DFT code. These values leave out spin–orbit coupling, which narrows the ground state's gap by 0.24 eV. DD-RSH-CAM's share of exact exchange falls from 100% at short range to 14% at long range, which is the inverse of the crystal's electronic permittivity, and is half way between at 0.4 Å.", "As the Fermi level rises through the gap, the defect's charge goes from +1 to 0. (+1/0) lies 1.34 eV above the valence-band top and 0.66 eV below the conduction-band bottom. No negative state was found to be stable in the gap (but no starting structure put a second electron into the first one's distortion).", "Counting from the valence-band top, the study from r²SCAN+rVV10's energies, in HSE06's gap of 1.8 eV, has (+1/0) at 1.17 eV. That puts (+1/0) 0.60 eV below HSE06's conduction-band bottom. That study's energy at a charge of 0 isn't plain r²SCAN's, whose self-interaction tends to spread a carrier. The trapped electron's energy is taken from its orbital, as calculated in the same structure without that carrier.", "At a charge of +1, it has 6 Te at 2.85 to 3.13 Å, where Y had 6 Te at 3.00 to 3.20 Å. At a charge of 0, with one unpaired electron and 84% of the atoms' spin on one Zr, it has 6 Te at 2.88 to 3.10 Å, where Y had 6 Te at 3.00 to 3.20 Å.", "With self-interaction taken out, the study in r²SCAN traps an electron 0.60 eV from the conduction-band bottom, at a charge of 0. Methods can differ by half an eV or more on such a carrier, even on one structure."]}, "run_times": {"this_property": ["Our DFT code, r²SCAN DFPT permittivity and Born charges with their ground state (18 atoms, 24 k-points, 162-point k-mesh for the density and further k-points of its own for the field's response): 5.2 min on 16 vCPUs (Intel Xeon).", "Our DFT code, RPA@r²SCAN dielectric matrix at one q-point with its ground state (18 atoms, 3 k-points, 2,484 empty bands, 100 eV screening cutoff): 5.6 min on 16 vCPUs (Intel Xeon).", "Our DFT code, DD-RSH-CAM single point (18 atoms, 24 k-points): 3.0 min on 32 vCPUs (Intel Xeon).", "Our DFT code, r²SCAN single point, 2 runs (18 atoms): 27 s (20 k-points) and 69 s (80 k-points) on 4 vCPUs (AMD EPYC).", "Our DFT code, r²SCAN single point with band energies (18 atoms, 20 k-points, bands at 54 k-points): 29 s on 16 vCPUs (AMD EPYC).", "Our DFT code, r²SCAN single point with band energies, 3 runs (18 atoms): from 31 s (20 k-points, bands at 10 k-points) to 64 s (60 k-points, bands at 4 k-points) on 4 vCPUs, summing to 2.1 min.", "Our DFT code, HSE06 single point (18 atoms, 24 k-points): 4.6 min on 32 vCPUs (Intel Xeon).", "Our DFT code, r²SCAN DFPT Γ-point phonons, permittivity and Born charges with their ground state (18 atoms, 24 k-points, 162-point k-mesh for the density and further k-points of its own for the field's response): 4.7 min on 16 vCPUs (Intel Xeon).", "pydefect, finite-size charge corrections, 18 runs: 2 to 3 s each on 4 vCPUs (AMD EPYC), summing to 39 s.", "Its runs, timed or not, include those on the perfect crystal, and the semilocal search for the defect's structures."]}}